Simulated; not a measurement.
{"material": "amorphous Al₅₁Ti₃₆Hf₁₃ oxide", "family": "amorphous high-κ oxides", "design": {"base": "Al", "second": "Hf", "second_percent": 13, "third": "Ti", "third_percent": 36, "fourth": null, "fourth_percent": 0, "nitrogen": 0}, "nominal_atomic_percent": {"Al": 18.58, "Hf": 4.74, "O": 63.57, "Ti": 13.11}, "method": "One cell of this glass, which learned potentials quenched from the melt and DFT then relaxed. One cell's values scatter about the glass's. Springs kept the hot anions from pairing. So fast a quench leaves more disorder than a real glass has, and the composition may really crystallise or unmix. VASP then calculated the cells in r²SCAN+rVV10 at one k-point, without spin. A cell counts as relaxed if no force is over 0.15 eV/Å. A learned potential proposes how the ions follow a strain or a field, and directions in which it slides are pinned. That can leave one cell's modulus a fifth too high. The moduli are Voigt's averages, an upper bound. Neighbours are counted within 1.32 times the cation's usual distance to its three nearest anions, and their means are over the cations. The mean bond length averages each kind of bond's median. The formation energy is from the elements' crystals and molecules, whose runs had their own cutoff and k-meshes, with no correction. The electrons' responses are plain r²SCAN's. The spectrum is of independent electrons on a finer mesh, with the empty bands raised by HSE06's shift. Tauc's line is fitted where α is 30,000 to 200,000 per cm, and no gap is given where it ends well below the cells' lowest transitions. The index is at 633 nm, from ε∞ in a finite field, with that spectrum's dispersion.", "check_against_measurements": {"summary": "Against measurements on dense films and bulk glasses of oxides and oxynitrides, this method's mean error, and its root-mean-square error in a change, were: density 1% low and 5% (45 cases); Young's modulus 18% low and 21% (29 cases); index 1% high and 3% (34 cases); dielectric constant κ 3% low and 37% (76 cases); Tauc gap 13% low and 23% (31 cases, and 1 with no value). Over amorphous materials of all sorts, they were 1% high and 2% for 50 bond lengths, and 1% high and 13% for 53 coordination numbers. No formation energy or thermal conductivity was compared.", "properties": {"density": {"bar": "met", "least_change_taken_as_resolved": "12%"}, "Young's modulus": {"bar": "missed, with an error in a change of 21% (23% among films), against a bar of 11% and 64% for predicting no change", "least_change_taken_as_resolved": "26%"}, "refractive index": {"bar": "missed, with an error in a change of 4.1% among films, against a bar of 3.5% and 19% for predicting no change", "least_change_taken_as_resolved": "7%"}, "dielectric constant κ": {"bar": "missed, with an error in a change of 37% (45% among films), against a bar of 15% and 90% for predicting no change", "least_change_taken_as_resolved": "57%"}, "Tauc gap": {"bar": "missed, with an error in a change of 23%, against a bar of 9% and 39% for predicting no change", "least_change_taken_as_resolved": "26%"}, "mean bond length": {"bar": "missed, with an error in a change of 2.7% among films, against a bar of 2% and 22% for predicting no change", "least_change_taken_as_resolved": "4%"}, "mean coordination number": {"bar": "missed, with an error in a change of 13% (15% among films), against a bar of 10% and 69% for predicting no change", "least_change_taken_as_resolved": "17%"}}}, "atoms_in_the_cell": {"Al": 18, "Hf": 5, "O": 63, "Ti": 13}, "density_g_per_cm3": 4.556, "youngs_modulus_gpa": 131.149, "mean_coordination": 5.444, "mean_bond_length_angstrom": 1.936, "formation_energy_ev_per_atom": -3.318, "static_dielectric_constant": 16.127, "refractive_index": 2.029, "tauc_gap_ev": 4.198, "bulk_modulus_gpa": 97.403, "shear_modulus_gpa": 51.407, "electronic_dielectric_constant": 3.958, "hse06_gap_between_levels_at_gamma_ev": 3.78, "failures": [], "structure_from_the_learned_potential": {"cubic_cell_side_angstrom": 10.31, "positions_angstrom": {"Al": [[5.952, 6.166, 5.338], [2.324, 1.264, 5.356], [4.451, 7.964, 1.806], [4.818, 10.085, 4.269], [9.926, 2.411, 4.703], [2.478, 5.611, 0.861], [0.313, 7.299, 7.097], [3.749, 3.258, 9.728], [3.413, 5.795, 3.275], [0.79, 5.389, 4.05], [0.774, 2.162, 9.536], [6.286, 2.091, 10.052], [10.206, 6.511, 9.805], [0.005, 4.321, 7.23], [8.932, 6.355, 5.062], [9.563, 8.06, 2.573], [5.063, 8.383, 7.002], [4.232, 3.136, 4.395]], "Hf": [[1.764, 3.012, 2.398], [8.474, 1.918, 7.821], [3.046, 5.177, 6.91], [5.7, 4.512, 2.173], [2.746, 7.868, 5.266]], "O": [[7.789, 7.792, 2.449], [4.749, 1.473, 4.626], [5.208, 0.523, 10.306], [6.755, 2.448, 6.472], [7.944, 8.66, 9.441], [7.194, 5.423, 1.215], [7.804, 2.745, 1.004], [7.411, 0.865, 9.271], [4.477, 9.583, 2.653], [7.474, 5.642, 4.7], [5.441, 9.991, 7.808], [3.75, 3.974, 2.887], [4.585, 4.029, 5.942], [8.916, 0.047, 1.23], [5.879, 8.195, 0.701], [9.82, 3.283, 8.796], [9.956, 6.693, 3.637], [10.042, 0.824, 8.828], [4.993, 2.315, 8.61], [0.224, 8.278, 8.71], [0.283, 2.375, 0.946], [4.407, 6.783, 6.229], [9.061, 9.17, 4.162], [0.01, 5.51, 5.752], [5.806, 7.67, 8.482], [1.747, 5.38, 2.461], [3.129, 8.626, 0.832], [3.199, 1.167, 6.816], [2.448, 5.698, 4.835], [2.441, 10.122, 4.255], [10.178, 5.86, 8.146], [6.548, 7.929, 6.028], [6.596, 10.224, 4.549], [8.35, 1.95, 3.85], [0.572, 1.081, 5.593], [9.595, 7.703, 0.761], [1.071, 9.823, 0.253], [0.282, 1.324, 3.204], [2.47, 3.924, 0.469], [1.688, 3.862, 7.217], [8.357, 0.2, 6.627], [2.479, 2.697, 4.425], [8.85, 7.543, 6.507], [0.22, 3.755, 3.682], [9.372, 3.066, 6.294], [7.216, 3.424, 8.844], [4.124, 6.111, 1.444], [1.703, 6.669, 10.061], [2.539, 1.888, 9.313], [3.209, 7.592, 3.314], [6.058, 3.268, 3.699], [0.802, 9.028, 2.744], [4.191, 4.604, 8.511], [5.161, 5.892, 3.734], [6.585, 5.458, 7.13], [0.857, 8.531, 5.693], [3.113, 9.254, 8.434], [4.225, 9.158, 5.637], [9.87, 5.031, 0.507], [2.092, 6.957, 7.127], [8.03, 6.117, 9.396], [5.173, 3.292, 0.601], [2.678, 1.27, 1.888]], "Ti": [[7.372, 6.954, 7.915], [7.85, 9.238, 5.559], [7.524, 7.326, 0.8], [9.588, 9.639, 9.861], [3.816, 0.726, 8.353], [1.998, 8.549, 9.636], [5.743, 3.768, 7.521], [8.373, 4.325, 0.012], [6.724, 1.864, 4.726], [0.447, 9.888, 4.412], [6.203, 9.586, 9.481], [2.501, 9.867, 2.183], [9.173, 1.629, 1.953]]}}, "structure_relaxed_by_dft": {"cubic_cell_side_angstrom": 10.312, "positions_angstrom": {"Al": [[5.947, 6.177, 5.344], [2.312, 1.26, 5.358], [4.46, 7.959, 1.808], [4.831, 10.083, 4.273], [9.924, 2.409, 4.696], [2.48, 5.609, 0.857], [0.312, 7.307, 7.098], [3.755, 3.254, 9.733], [3.41, 5.799, 3.275], [0.79, 5.383, 4.043], [0.773, 2.179, 9.528], [6.294, 2.092, 10.071], [10.21, 6.518, 9.798], [10.31, 4.323, 7.228], [8.937, 6.344, 5.062], [9.567, 8.052, 2.57], [5.06, 8.399, 7.008], [4.24, 3.135, 4.397]], "Hf": [[1.782, 3.005, 2.398], [8.465, 1.929, 7.822], [3.041, 5.176, 6.909], [5.697, 4.519, 2.184], [2.741, 7.869, 5.267]], "O": [[7.788, 7.802, 2.452], [4.766, 1.471, 4.611], [5.241, 0.523, 0.034], [6.753, 2.452, 6.482], [7.949, 8.675, 9.428], [7.195, 5.428, 1.222], [7.811, 2.739, 0.993], [7.408, 0.877, 9.261], [4.489, 9.569, 2.661], [7.468, 5.643, 4.713], [5.438, 10.003, 7.82], [3.755, 3.98, 2.893], [4.577, 4.03, 5.947], [8.923, 0.054, 1.212], [5.883, 8.186, 0.7], [9.807, 3.291, 8.798], [9.953, 6.684, 3.632], [10.046, 0.831, 8.826], [4.997, 2.307, 8.627], [0.223, 8.277, 8.714], [0.295, 2.371, 0.94], [4.402, 6.789, 6.235], [9.06, 9.173, 4.157], [0.011, 5.496, 5.744], [5.806, 7.677, 8.486], [1.753, 5.381, 2.459], [3.143, 8.626, 0.826], [3.208, 1.184, 6.801], [2.446, 5.695, 4.836], [2.431, 10.114, 4.265], [10.167, 5.863, 8.141], [6.54, 7.936, 6.041], [6.604, 10.221, 4.561], [8.352, 1.944, 3.846], [0.564, 1.078, 5.587], [9.587, 7.699, 0.759], [1.075, 9.817, 0.249], [0.283, 1.312, 3.2], [2.476, 3.919, 0.471], [1.682, 3.86, 7.233], [8.36, 0.205, 6.626], [2.49, 2.679, 4.413], [8.849, 7.536, 6.501], [0.229, 3.744, 3.671], [9.375, 3.061, 6.289], [7.205, 3.438, 8.85], [4.126, 6.11, 1.445], [1.698, 6.669, 10.064], [2.539, 1.886, 9.314], [3.199, 7.595, 3.312], [6.064, 3.276, 3.717], [0.795, 9.023, 2.739], [4.19, 4.599, 8.514], [5.156, 5.904, 3.741], [6.575, 5.465, 7.139], [0.845, 8.519, 5.689], [3.103, 9.276, 8.43], [4.225, 9.165, 5.64], [9.869, 5.041, 0.499], [2.089, 6.96, 7.127], [8.027, 6.129, 9.401], [5.176, 3.295, 0.61], [2.685, 1.254, 1.896]], "Ti": [[7.372, 6.961, 7.918], [7.857, 9.235, 5.564], [7.527, 7.321, 0.804], [9.595, 9.65, 9.853], [3.812, 0.738, 8.339], [2.008, 8.551, 9.642], [5.739, 3.775, 7.531], [8.367, 4.334, 0.009], [6.732, 1.865, 4.733], [0.44, 9.887, 4.406], [6.205, 9.587, 9.495], [2.499, 9.853, 2.182], [9.183, 1.632, 1.943]]}}, "run_times": ["melt and quench on the learned potential PET-MAD-S 1.6 (with VASP's single points, to correct its pressure), 6 runs (96 to 101 atoms): 5,186 to 7,760 s each on 4 vCPUs (AMD EPYC, Intel Xeon).", "r²SCAN+rVV10 relaxation in VASP, 6 runs (96 to 101 atoms): 237 to 1,287 s each on 16 vCPUs (AMD EPYC, Intel Xeon).", "r²SCAN response to a field in VASP, 4 runs (99 to 101 atoms): 1,032 to 1,773 s each on 16 vCPUs (AMD EPYC, Intel Xeon).", "r²SCAN+rVV10 force constants in VASP, 4 runs (99 to 101 atoms): 838 to 1,122 s each on 16 vCPUs (AMD EPYC, Intel Xeon).", "r²SCAN+rVV10 elastic constants in VASP, 6 runs (96 to 101 atoms): 848 to 3,186 s each on 16 vCPUs (AMD EPYC, Intel Xeon).", "HSE06 levels in VASP, 4 runs (99 to 101 atoms): 119 to 314 s each on 16 vCPUs (AMD EPYC).", "r²SCAN optical spectrum in VASP, 4 runs (99 to 101 atoms): 516 to 871 s each on 16 vCPUs (AMD EPYC, Intel Xeon)."]}